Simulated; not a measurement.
{"material": "amorphous La₆₆Hf₂₉Al₅ oxide", "family": "amorphous high-κ oxides", "design": {"base": "La", "second": "Hf", "second_percent": 29, "third": "Al", "third_percent": 5, "fourth": null, "fourth_percent": 0, "nitrogen": 0}, "nominal_atomic_percent": {"Al": 1.89, "Hf": 10.96, "La": 24.95, "O": 62.19}, "method": "One cell of this glass, which learned potentials quenched from the melt and DFT then relaxed. One cell's values scatter about the glass's. Springs kept the hot anions from pairing. So fast a quench leaves more disorder than a real glass has, and the composition may really crystallise or unmix. VASP then calculated the cells in r²SCAN+rVV10 at one k-point, without spin. A cell counts as relaxed if no force is over 0.15 eV/Å. A learned potential proposes how the ions follow a strain or a field, and directions in which it slides are pinned. That can leave one cell's modulus a fifth too high. The moduli are Voigt's averages, an upper bound. Neighbours are counted within 1.32 times the cation's usual distance to its three nearest anions, and their means are over the cations. The mean bond length averages each kind of bond's median. The formation energy is from the elements' crystals and molecules, whose runs had their own cutoff and k-meshes, with no correction. The electrons' responses are plain r²SCAN's. The spectrum is of independent electrons on a finer mesh, with the empty bands raised by HSE06's shift. Tauc's line is fitted where α is 30,000 to 200,000 per cm, and no gap is given where it ends well below the cells' lowest transitions. The index is at 633 nm, from ε∞ in a finite field, with that spectrum's dispersion.", "check_against_measurements": {"summary": "Against measurements on dense films and bulk glasses of oxides and oxynitrides, this method's mean error, and its root-mean-square error in a change, were: density 1% low and 5% (45 cases); Young's modulus 18% low and 21% (29 cases); index 1% high and 3% (34 cases); dielectric constant κ 3% low and 37% (76 cases); Tauc gap 13% low and 23% (31 cases, and 1 with no value). Over amorphous materials of all sorts, they were 1% high and 2% for 50 bond lengths, and 1% high and 13% for 53 coordination numbers. No formation energy or thermal conductivity was compared.", "properties": {"density": {"bar": "met", "least_change_taken_as_resolved": "12%"}, "Young's modulus": {"bar": "missed, with an error in a change of 21% (23% among films), against a bar of 11% and 64% for predicting no change", "least_change_taken_as_resolved": "26%"}, "refractive index": {"bar": "missed, with an error in a change of 4.1% among films, against a bar of 3.5% and 19% for predicting no change", "least_change_taken_as_resolved": "7%"}, "dielectric constant κ": {"bar": "missed, with an error in a change of 37% (45% among films), against a bar of 15% and 90% for predicting no change", "least_change_taken_as_resolved": "57%"}, "Tauc gap": {"bar": "missed, with an error in a change of 23%, against a bar of 9% and 39% for predicting no change", "least_change_taken_as_resolved": "26%"}, "mean bond length": {"bar": "missed, with an error in a change of 2.7% among films, against a bar of 2% and 22% for predicting no change", "least_change_taken_as_resolved": "4%"}, "mean coordination number": {"bar": "missed, with an error in a change of 13% (15% among films), against a bar of 10% and 69% for predicting no change", "least_change_taken_as_resolved": "17%"}}}, "known_limit": "In the comparison with measurements, five of nine films with much La or Zr had a calculated κ of 1.6 to 1.8 times the measured one, though two of LaLuO₃ had a third too little. So a rise in κ that comes from adding either may not be real.", "atoms_in_the_cell": {"Al": 2, "Hf": 11, "La": 26, "O": 64}, "density_g_per_cm3": 6.917, "youngs_modulus_gpa": 84.067, "mean_coordination": 6.436, "mean_bond_length_angstrom": 2.362, "formation_energy_ev_per_atom": -3.695, "static_dielectric_constant": 24.078, "refractive_index": 2.053, "tauc_gap_ev": 5.158, "bulk_modulus_gpa": 89.944, "shear_modulus_gpa": 31.27, "electronic_dielectric_constant": 4.088, "hse06_gap_between_levels_at_gamma_ev": 5.098, "failures": [], "structure_from_the_learned_potential": {"cubic_cell_side_angstrom": 11.689, "positions_angstrom": {"Al": [[9.861, 8.385, 11.655], [6.89, 8.603, 6.07]], "Hf": [[7.449, 6.346, 4.404], [6.373, 11.65, 4.869], [2.487, 11.546, 11.445], [1.604, 3.804, 3.903], [1.674, 7.025, 3.916], [4.339, 7.559, 2.195], [1.139, 0.178, 7.948], [0.287, 9.37, 5.416], [6.911, 0.91, 7.855], [11.584, 3.496, 7.951], [4.051, 11.437, 8.689]], "La": [[4.37, 3.369, 1.562], [6.41, 6.309, 8.144], [3.766, 3.069, 9.959], [2.432, 0.203, 4.013], [3.71, 2.576, 6.403], [10.074, 4.579, 2.369], [0.804, 9.744, 1.783], [10.589, 6.22, 5.955], [7.005, 9.847, 10.185], [7.892, 3.03, 10.485], [8.124, 3.365, 5.88], [3.707, 8.89, 6.17], [2.448, 5.832, 7.737], [3.939, 8.242, 10.381], [0.651, 8.662, 9.307], [1.677, 6.072, 0.428], [4.527, 5.267, 4.781], [8.178, 1.684, 2.0], [0.321, 2.671, 0.098], [9.989, 11.48, 10.963], [10.874, 1.113, 5.006], [10.178, 5.737, 10.198], [5.311, 11.398, 1.434], [6.801, 6.005, 0.285], [9.241, 9.603, 3.298], [9.384, 10.154, 7.539]], "O": [[10.165, 9.726, 1.065], [11.066, 8.535, 7.087], [8.271, 5.736, 6.286], [0.079, 11.338, 3.377], [4.177, 6.485, 0.533], [2.762, 11.137, 1.739], [6.003, 6.528, 2.827], [0.551, 0.295, 0.099], [9.69, 1.866, 0.179], [11.276, 4.925, 0.368], [0.424, 3.11, 2.411], [5.946, 7.106, 5.839], [7.668, 11.392, 3.381], [3.716, 7.399, 4.245], [2.378, 0.828, 9.56], [9.336, 9.195, 10.153], [1.918, 9.581, 11.185], [5.853, 10.777, 8.263], [10.489, 3.842, 6.295], [2.584, 9.956, 8.324], [3.535, 2.959, 3.828], [6.168, 7.571, 10.196], [2.199, 7.83, 2.076], [1.499, 7.508, 5.942], [9.287, 2.572, 3.868], [2.145, 6.815, 9.929], [5.634, 3.85, 11.132], [11.608, 5.618, 8.115], [7.61, 8.569, 7.648], [0.772, 11.166, 6.143], [9.266, 6.155, 3.746], [5.026, 1.58, 8.621], [4.173, 7.48, 8.036], [5.168, 9.02, 1.257], [11.566, 8.26, 3.739], [10.635, 3.457, 9.681], [5.982, 1.895, 2.002], [2.146, 9.599, 4.484], [8.272, 0.071, 9.149], [5.824, 9.911, 5.668], [4.626, 4.62, 7.366], [2.397, 3.929, 11.637], [6.684, 4.461, 4.467], [2.397, 4.742, 5.618], [5.966, 1.63, 5.964], [4.731, 11.589, 3.781], [11.412, 7.653, 11.224], [1.928, 3.457, 8.217], [7.681, 2.72, 8.131], [8.159, 4.084, 1.016], [11.472, 10.824, 8.991], [10.114, 10.305, 5.262], [7.978, 8.358, 4.731], [7.941, 5.246, 9.87], [2.723, 5.35, 2.88], [8.843, 7.077, 0.428], [11.432, 1.515, 7.537], [3.095, 0.44, 6.943], [0.306, 5.485, 3.998], [7.477, 11.367, 0.244], [3.713, 1.507, 0.235], [8.005, 0.123, 6.336], [1.272, 2.132, 5.027], [4.371, 10.748, 10.612]]}}, "structure_relaxed_by_dft": {"cubic_cell_side_angstrom": 11.689, "positions_angstrom": {"Al": [[9.878, 8.409, 11.666], [6.886, 8.597, 6.144]], "Hf": [[7.438, 6.338, 4.477], [6.404, 11.624, 4.854], [2.486, 11.554, 11.434], [1.601, 3.811, 3.92], [1.677, 7.043, 3.929], [4.333, 7.566, 2.2], [1.138, 0.218, 7.928], [0.299, 9.38, 5.412], [6.898, 0.899, 7.843], [11.543, 3.482, 7.946], [4.042, 11.441, 8.688]], "La": [[4.329, 3.337, 1.502], [6.35, 6.202, 8.19], [3.774, 3.128, 9.881], [2.476, 0.215, 4.024], [3.726, 2.594, 6.405], [10.067, 4.584, 2.395], [0.827, 9.771, 1.784], [10.576, 6.235, 5.964], [7.036, 9.775, 10.106], [7.859, 3.027, 10.491], [8.157, 3.331, 5.895], [3.72, 8.888, 6.189], [2.406, 5.829, 7.749], [3.921, 8.239, 10.384], [0.614, 8.685, 9.316], [1.669, 6.086, 0.429], [4.517, 5.257, 4.679], [8.198, 1.641, 1.996], [0.323, 2.676, 0.118], [9.974, 11.485, 10.944], [10.895, 1.117, 4.977], [10.174, 5.723, 10.218], [5.335, 11.383, 1.379], [6.799, 6.022, 0.305], [9.215, 9.479, 3.282], [9.423, 10.202, 7.5]], "O": [[10.182, 9.752, 1.075], [11.059, 8.547, 7.073], [8.271, 5.723, 6.322], [0.196, 11.4, 3.378], [4.175, 6.492, 0.542], [2.781, 11.132, 1.722], [5.991, 6.507, 2.87], [0.549, 0.311, 0.088], [9.677, 1.858, 0.19], [11.273, 4.929, 0.403], [0.416, 3.103, 2.449], [5.941, 7.1, 5.891], [7.684, 11.333, 3.351], [3.724, 7.411, 4.245], [2.375, 0.836, 9.547], [9.407, 9.184, 10.134], [1.905, 9.588, 11.173], [5.831, 10.763, 8.22], [10.501, 3.836, 6.254], [2.571, 9.957, 8.296], [3.54, 2.978, 3.8], [6.15, 7.534, 10.178], [2.21, 7.841, 2.079], [1.487, 7.514, 5.946], [9.269, 2.555, 3.862], [2.117, 6.817, 9.927], [5.628, 3.908, 11.093], [11.563, 5.607, 8.121], [7.63, 8.629, 7.709], [0.771, 11.172, 6.139], [9.24, 6.196, 3.75], [5.042, 1.559, 8.663], [4.142, 7.462, 8.029], [5.191, 9.007, 1.256], [11.569, 8.264, 3.733], [10.628, 3.445, 9.702], [6.028, 1.914, 1.845], [2.164, 9.582, 4.485], [8.268, 0.06, 9.12], [5.839, 9.899, 5.656], [4.548, 4.543, 7.655], [2.381, 3.937, 11.595], [6.665, 4.448, 4.554], [2.446, 4.768, 5.616], [5.938, 1.59, 5.985], [4.783, 11.637, 3.745], [11.415, 7.641, 11.264], [1.865, 3.422, 8.184], [7.653, 2.72, 8.133], [8.188, 4.127, 1.011], [11.466, 10.851, 8.963], [10.139, 10.306, 5.182], [7.993, 8.338, 4.824], [7.952, 5.253, 9.874], [2.711, 5.363, 2.883], [8.796, 7.169, 0.481], [11.378, 1.504, 7.509], [3.106, 0.461, 6.931], [0.311, 5.492, 4.032], [7.505, 11.307, 0.198], [3.694, 1.501, 0.22], [8.052, 0.199, 6.3], [1.325, 2.154, 5.073], [4.361, 10.733, 10.601]]}}, "run_times": ["melt and quench on the learned potential PET-MAD-S 1.6 (with VASP's single points, to correct its pressure), 6 runs (98 to 103 atoms): 11,442 to 23,332 s each on 4 vCPUs (AMD EPYC).", "r²SCAN+rVV10 relaxation in VASP, 6 runs (98 to 103 atoms): 944 to 6,730 s each on 16 vCPUs (AMD EPYC, Intel Xeon).", "r²SCAN response to a field in VASP, 4 runs (98 to 103 atoms): 3,233 to 5,608 s each on 16 vCPUs (AMD EPYC).", "r²SCAN+rVV10 force constants in VASP, 4 runs (98 to 103 atoms): 1,267 to 2,092 s each on 16 vCPUs (AMD EPYC).", "r²SCAN+rVV10 elastic constants in VASP, 6 runs (98 to 103 atoms): 1,986 to 5,369 s each on 16 vCPUs (AMD EPYC, Intel Xeon).", "HSE06 levels in VASP, 4 runs (98 to 103 atoms): 440 to 731 s each on 16 vCPUs (AMD EPYC, Intel Xeon).", "r²SCAN optical spectrum in VASP, 4 runs (98 to 103 atoms): 1,007 to 1,163 s each on 16 vCPUs (AMD EPYC, Intel Xeon)."]}